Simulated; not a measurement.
{"formula": "MgSc2Se4", "space_group": "Fd-3m", "property": "point defect", "of": {"defect": "interstitial H"}, "method": {"name": "DD-RSH-CAM supercell at one k-point, with the atoms held where r²SCAN left them after a search in PBEsol, and corrected for its size", "program": "VASP 6.6.1, with our DFT code for the band gap and the permittivities, and pydefect 0.10.1 for the correction", "known_error": "Hydrogen's levels were 0.13 eV from measured ones on average in eight semiconductors."}, "notes": ["Charges from +1 to −1 were calculated, in a supercell of 56 atoms whose images lie 11.2 Å apart. There, at one mean-value k-point, away from Γ, VASP relaxed ten defect structures with PBEsol, and then, with r²SCAN, the best at each charge that the defect held. A relaxation stops, often at its first step in the second functional, once it is predicted to gain under 4 meV more in the first or 8 meV in the second, and that gain is counted. One that runs out of steps may have up to 50 meV left. The size correction (after Kumagai and Oba) uses a static permittivity of 14.6.", "Only its likeliest places were calculated, so a lower one may have been missed. Only the nearest neighbours are listed, so longer bonds may be left out.", "The remaining notes are on the crystal's structure and ground state.", "The gap in r²SCAN is typically 20 to 30% too narrow, by our tests."], "caution": "The crystal's structure or ground state is in some doubt; see the notes after the results.", "values": {"host_band_gap_eV": 2.48, "stable_charges": [1, -1], "transition_levels": [{"charges": "+1/-1", "above_valence_band_eV": 1.92, "below_conduction_band_eV": 0.56}]}, "structure": {"origin_choice": 2, "cell": {"a": 11.176}, "sites": [["Mg", "8a", 0.125, 0.125, 0.125], ["Sc", "16d", 0.5, 0.5, 0.5], ["Se", "32e", 0.2575, 0.2575, 0.2575]], "relaxed_in": "r²SCAN", "starting_structure": "a calculated one from the Materials Project"}, "ground_state": {"method": "r²SCAN", "program": "our DFT code", "energy_above_hull_meV_per_atom": 0, "magnetic_order": "none"}, "notes_on_the_results": {"notes": ["VASP then ran DD-RSH-CAM on two of the defect's structures and on the perfect cell, with the atoms held. Those are the states that were stable in r²SCAN or might become so, and the hybrid hasn't tested any other charge. The valence-band top is the perfect cell's highest level, moved by r²SCAN's step from its k-point to the true top, and the gap of 2.5 eV is DD-RSH-CAM's by our DFT code. DD-RSH-CAM's share of exact exchange falls from 100% at short range to 15% at long range, which is the inverse of the crystal's electronic permittivity, and is half way between at 0.4 Å.", "As the Fermi level rises through the gap, the defect's charge goes from +1 to −1. (+1/−1) lies 1.92 eV above the valence-band top and 0.56 eV below the conduction-band bottom. It takes more than one electron at once (negative U), and there the charge 0 lies 0.53 eV higher by a hydrogen-like estimate.", "Counting from the valence-band top, the study from r²SCAN's energies, in HSE06's gap of 2.0 eV, has (+1/−1) at 1.52 eV. That puts (+1/−1) 0.51 eV below HSE06's conduction-band bottom.", "At a charge of +1, it has 1 Se at 1.54 Å. At a charge of −1, it has 4 Sc at 2.18 to 2.20 Å and 4 Se at 2.48 Å.", "The remaining notes are on the crystal's structure and ground state.", "Learned potentials relaxed some other structures of this formula and put them higher, and DFT didn't calculate them, so one may still be lower."]}, "run_times": {"this_property": ["Our DFT code, r²SCAN DFPT permittivity and Born charges with their ground state (14 atoms, 4×4×4 k-mesh, further k-points of its own for the field's response): 20 s on 16 vCPUs (AMD EPYC).", "Our DFT code, RPA@r²SCAN dielectric matrix at one q-point with its ground state (14 atoms, 1 k-point, 1,456 empty bands, 150 eV screening cutoff): 26 s on 16 vCPUs (AMD EPYC).", "Our DFT code, DD-RSH-CAM single point (14 atoms, 3×3×3 k-mesh): 30 s on 16 vCPUs (AMD EPYC).", "Our DFT code, r²SCAN single point (14 atoms, 3×3×3 k-mesh): 5 s on 4 vCPUs (AMD EPYC 9R45).", "Our DFT code, HSE06 single point (14 atoms, 3×3×3 k-mesh): 29 s on 16 vCPUs (AMD EPYC).", "Our DFT code, r²SCAN single point with band energies (14 atoms, 4×4×4 k-mesh, bands at 4 k-points): 10 s on 4 vCPUs (AMD EPYC).", "Our DFT code, r²SCAN DFPT Γ-point phonons, permittivity and Born charges with their ground state (14 atoms, 4×4×4 k-mesh, further k-points of its own for the field's response): 1.8 min on 4 vCPUs (AMD EPYC 9R45).", "pydefect, finite-size charge corrections, 12 runs: 2 to 3 s each on 4 vCPUs (AMD EPYC), summing to 30 s.", "Its runs, timed or not, include those on the perfect crystal, and the semilocal search for the defect's structures."]}}